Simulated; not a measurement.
{"formula": "NpPuBr5", "space_group": "P2_1/m", "property": "magnetic ground state among collinear orders", "method": {"name": "r²SCAN+rVV10", "program": "dft", "known_error": "On compounds of Ce, Yb and the actinides in our tests, it told rightly whether a magnet has a net moment or is an antiferromagnet in 29 of 41, and gave moments to 30 of 43 that have no magnetic order."}, "notes": ["The moments are spins alone, and a site's is that within a sphere whose radius is about 0.4 of its atom's shortest bond.", "The values with spin–orbit coupling rest on a further run, with no atom moved and the spins started along c. All the others leave it out. A small change in an actinide's spin doesn't show that the coupling matters little.", "A partly filled 5f shell has several states in r²SCAN, and a calculation can end in one that is up to 0.1 eV per atom above the lowest, with another gap and another ranking of the magnetic orders.", "The moments on neptunium and plutonium are the spins alone, without the orbital moment, which opposes the spin and is usually as large or larger. The real moments on neptunium and plutonium, and their order, may be quite different, or they may vanish. With five 5f electrons plutonium's real moment is about 1 μB at most, and with six it is zero, so a larger spin here doesn't mean a larger real moment.", "r²SCAN puts the filled 5f levels of neptunium and plutonium too high and the empty ones too low, so the real gap may be much wider than r²SCAN's, as it was by 1.5 to 2 eV in our tests of three dioxides.", "The ground state's two gaps alone don't show whether spin–orbit coupling has inverted the bands."], "caution": "Some of these results are doubtful; see the notes after them.", "values": {"magnetic_order": "ferromagnetic", "kind_of_order_is_decided_in_this_method": false, "net_moment_μB_per_formula_unit": 10.0, "magnetisation_T": 0.54, "site_moments_μB": {"Np": 3.91, "Pu": 5.24}, "with_spin_orbit": {"sizes_of_spin_moments_μB": {"Np": 3.77, "Pu": 5.05}, "net_spin_moment_μB_per_formula_unit": 9.75}, "without_it_on_the_same_k_points": {"sizes_of_spin_moments_μB": {"Np": 3.91, "Pu": 5.24}, "net_spin_moment_μB_per_formula_unit": 10.0}, "list_of_orders": null}, "structure": {"cell": {"a": 7.839, "b": 4.098, "c": 13.45, "beta": 89.16}, "sites": [["Np", "2e", 0.0709, 0.25, 0.1577], ["Pu", "2e", 0.5683, 0.25, 0.6558], ["Br", "2e", 0.1716, 0.25, 0.7748], ["Br", "2e", 0.1476, 0.25, 0.3725], ["Br", "2e", 0.4464, 0.25, 0.1781], ["Br", "2e", 0.6624, 0.25, 0.4326], ["Br", "2e", 0.8064, 0.25, 0.9895]], "relaxed_in": "r²SCAN+rVV10", "starting_structure": "a calculated one from the Alexandria database"}, "ground_state": {"method": "r²SCAN+rVV10", "program": "dft", "energy_above_hull_meV_per_atom": 4}, "notes_on_the_results": {"notes": ["The crystal's strongest bonds, judged by their lengths, formed layers before its relaxation, and now form a three-dimensional network.", "The magnetic order is undecided, since the runs disagree on how the lowest states rank. One of them has a net moment of 4.4 μB per formula unit, and the values are for another.", "This is the lowest state found from 24 collinear starts. Another order may be as low or lower, so the one that is given isn't established.", "The rougher runs and the final ones disagree by far more than their k-points explain, so they probably reached different fillings of the orbitals. So the differences from parallel spins in rougher runs aren't couplings of the spins, and the order is in doubt.", "Two rougher runs on one structure, from the same starting spins, ended 38 meV per atom apart, probably in different states of the electrons, so the differences between the crystal's magnetic orders are in doubt.", "A run with spin–orbit coupling can settle in several states, so it was started both afresh and from the saved density of a run without the coupling. The start from the density gives the values with the coupling, since it ended 13 meV per Np or Pu atom below the fresh start, which had a gap of 0.11 eV. These starts can't rule out a still lower state. Each run that read the density was on the DFT code, and its time includes a repeat of the run that saved it."]}}